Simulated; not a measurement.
{"formula": "La2Mg4NiPd", "space_group": "Amm2", "property": "electric field gradients and quadrupole couplings", "method": {"name": "r²SCAN", "program": "our DFT code", "known_error": "In our tests on 74 crystals, 83 quadrupole couplings of various elements lay typically 10% from the measured ones, and within 25% four times in five, though small ones can be far off."}, "notes": ["The gradients are for atoms at rest. Vzz is the tensor's principal value of largest size. A coupling is the size of eQVzz/h, for the isotope's tabulated quadrupole moment Q (Stone, IAEA, INDC(NDS)-0833, 2021). A site's number counts its element's sites in the structure's order.", "The gradient at Pd is what is left of large parts that cancel. In our repeats of gradients over 0.3 × 10²¹ V/m² that passed our other checks, our DFT code's and VASP's sizes differed by over a quarter at 3 of 36 sites of Pd and 12 of 55 of Pt.", "The gradient at Ni is less sure than the known error says. In our repeats of gradients over 0.3 × 10²¹ V/m² that passed our other checks, our DFT code's and VASP's sizes differed by over a quarter at 17 of 48 sites of Ni and 12 of 44 of Ir, against 4% of all others."], "caution": "Some of these results are doubtful; see the notes after them.", "structure": {"cell": {"a": 8.313, "b": 4.313, "c": 10.304}, "sites": [["La", "2a", 0, 0, 0], ["La", "2b", 0.5, 0, 0.1165], ["Mg", "4c", 0.1905, 0, 0.7129], ["Mg", "4c", 0.299, 0, 0.4011], ["Ni", "2a", 0, 0, 0.2777], ["Pd", "2b", 0.5, 0, 0.8345]], "relaxed_in": "r²SCAN", "starting_structure": "a calculated one from the Open Quantum Materials Database"}, "values": {"sites": {"La1": {"Vzz_1e21_V_per_m2": -4.6, "asymmetry": 0.51, "Vzz_axis": "along b", "isotope": "139La", "quadrupole_coupling_size_MHz": 22.9, "highest_NQR_line_MHz": 4.78}, "La2": {"Vzz_1e21_V_per_m2": 4.8, "asymmetry": 0.26, "Vzz_axis": "along a", "isotope": "139La", "quadrupole_coupling_size_MHz": 23.9, "highest_NQR_line_MHz": 5.09}, "Mg1": {"Vzz_1e21_V_per_m2": -0.62, "asymmetry": 0.77, "isotope": "25Mg", "quadrupole_coupling_size_MHz": 2.98, "highest_NQR_line_MHz": 0.818}, "Mg2": {"Vzz_1e21_V_per_m2": -0.62, "asymmetry": 0.51, "isotope": "25Mg", "quadrupole_coupling_size_MHz": 3.0, "highest_NQR_line_MHz": 0.859}, "Ni": {"Vzz_1e21_V_per_m2": 5.78, "asymmetry": 0.4, "isotope": "61Ni", "quadrupole_coupling_size_MHz": 22.6, "highest_NQR_line_MHz": 11.6}, "Pd": {"Vzz_1e21_V_per_m2": 13.4, "asymmetry": 0.59, "isotope": "105Pd", "quadrupole_coupling_size_MHz": 215, "highest_NQR_line_MHz": 60.7}}}, "ground_state": {"method": "r²SCAN", "program": "our DFT code", "energy_above_hull_meV_per_atom": 3, "magnetic_order": "none"}, "notes_on_the_results": {"notes": ["At Mg1, Mg2, Ni and Pd, a coarser mesh of k-points may change the gradient by up to a quarter, or by 0.04 × 10²¹ V/m² where it is small."]}, "run_times": {"this_property": ["Our DFT code, r²SCAN single point with electric field gradients, 2 runs (8 atoms): 26 s (1,024 k-points) and 37 s (2,240 k-points) on 16 vCPUs (AMD EPYC)."]}}